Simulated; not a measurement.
{"formula": "GdNiO3", "space_group": "Pnma", "property": "shifts of the vibrations at Γ with pressure", "method": {"name": "harmonic modes at Γ, from force constants by displacements in r²SCAN+U, in cells with 2% less and more volume, with the shape and atoms relaxed, in the same magnetic order", "program": "The DFT code, with our own scripts for the modes and their slopes", "known_error": "In our only test on a metal, Sb, the slope was nearly twice the measured one, while in 14 insulators without moments, half of 62 measured slopes, all under 10 cm⁻¹ per GPa, were met within 0.4."}, "notes": ["A Grüneisen parameter is −d ln ν/d ln V, and a slope is that times the frequency over the bulk modulus, both at zero pressure and 0 K.", "A line whose frequency is imaginary or zero is given no shift.", "In our tests, two codes' Grüneisen parameters differed by up to 0.15 for lines above 170 cm⁻¹, and mostly by up to 0.4 for those from 90 to 150, and none under 90 was compared. For a line near 90 cm⁻¹ that pressure softens fast, they were −5.9 and −4.4.", "A negative frequency is an imaginary one.", "The k-points can move a metal's low modes far: in our tests a denser mesh raised one by half in one metal, and made a large imaginary one real in another.", "The remaining notes are on the crystal's structure and ground state.", "r²SCAN+U can choose the wrong magnetic order, or give one to a crystal that really has none."], "caution": "Some of these results are doubtful; see the notes after them.", "values": {"highest_mode_slope_cm-1_per_GPa": null, "highest_mode_gruneisen_parameter": null, "least_gruneisen_parameter_of_modes_from_50_cm-1": null, "modes": [{"frequency_cm-1": -321, "symmetry": "B3g", "allowed_in": "Raman", "gruneisen_parameter": null, "slope_cm-1_per_GPa": null, "kinetic_energy_and_motion": "O 100%; stretches Ni–O"}, {"frequency_cm-1": 86, "symmetry": "B2g", "allowed_in": "Raman", "gruneisen_parameter": null, "slope_cm-1_per_GPa": null, "kinetic_energy_and_motion": "Gd 84%, O 16%"}, {"frequency_cm-1": 90, "symmetry": "Au", "allowed_in": "neither Raman nor infrared", "gruneisen_parameter": null, "slope_cm-1_per_GPa": null, "kinetic_energy_and_motion": "Gd 89%"}, {"frequency_cm-1": 100, "symmetry": "Ag", "allowed_in": "Raman", "gruneisen_parameter": null, "slope_cm-1_per_GPa": null, "kinetic_energy_and_motion": "Gd 95%"}, {"frequency_cm-1": 124, "symmetry": "B3u", "allowed_in": "infrared", "gruneisen_parameter": null, "slope_cm-1_per_GPa": null, "kinetic_energy_and_motion": "Gd 87%"}, {"frequency_cm-1": 134, "symmetry": "B1u", "allowed_in": "infrared", "gruneisen_parameter": null, "slope_cm-1_per_GPa": null, "kinetic_energy_and_motion": "Gd 87%"}, {"frequency_cm-1": 138, "symmetry": "B3g", "allowed_in": "Raman", "gruneisen_parameter": null, "slope_cm-1_per_GPa": null, "kinetic_energy_and_motion": "Gd 99%"}, {"frequency_cm-1": 141, "symmetry": "Ag", "allowed_in": "Raman", "gruneisen_parameter": null, "slope_cm-1_per_GPa": null, "kinetic_energy_and_motion": "Gd 95%"}, {"frequency_cm-1": 142, "symmetry": "B1g", "allowed_in": "Raman", "gruneisen_parameter": null, "slope_cm-1_per_GPa": null, "kinetic_energy_and_motion": "Gd 87%"}, {"frequency_cm-1": 154, "symmetry": "B2g", "allowed_in": "Raman", "gruneisen_parameter": null, "slope_cm-1_per_GPa": null, "kinetic_energy_and_motion": "Gd 91%"}, {"frequency_cm-1": 175, "symmetry": "B1u", "allowed_in": "infrared", "gruneisen_parameter": null, "slope_cm-1_per_GPa": null, "kinetic_energy_and_motion": "Gd 39%, Ni 37%, O 24%"}, {"frequency_cm-1": 177, "symmetry": "B2u", "allowed_in": "infrared", "gruneisen_parameter": null, "slope_cm-1_per_GPa": null, "kinetic_energy_and_motion": "Gd 39%, Ni 38%, O 23%"}, {"frequency_cm-1": 182, "symmetry": "Au", "allowed_in": "neither Raman nor infrared", "gruneisen_parameter": null, "slope_cm-1_per_GPa": null, "kinetic_energy_and_motion": "Ni 58%, O 34%"}, {"frequency_cm-1": 183, "symmetry": "B2g", "allowed_in": "Raman", "gruneisen_parameter": null, "slope_cm-1_per_GPa": null, "kinetic_energy_and_motion": "O 77%, Gd 23%; stretches Ni–O"}, {"frequency_cm-1": 192, "symmetry": "B2u", "allowed_in": "infrared", "gruneisen_parameter": null, "slope_cm-1_per_GPa": null, "kinetic_energy_and_motion": "Ni 66%, O 34%"}, {"frequency_cm-1": 192, "symmetry": "B3u", "allowed_in": "infrared", "gruneisen_parameter": null, "slope_cm-1_per_GPa": null, "kinetic_energy_and_motion": "Ni 44%, Gd 40%, O 16%"}, {"frequency_cm-1": 236, "symmetry": "B1g", "allowed_in": "Raman", "gruneisen_parameter": null, "slope_cm-1_per_GPa": null, "kinetic_energy_and_motion": "O 91%"}, {"frequency_cm-1": 236, "symmetry": "Au", "allowed_in": "neither Raman nor infrared", "gruneisen_parameter": null, "slope_cm-1_per_GPa": null, "kinetic_energy_and_motion": "Ni 85%, O 15%"}, {"frequency_cm-1": 255, "symmetry": "Ag", "allowed_in": "Raman", "gruneisen_parameter": null, "slope_cm-1_per_GPa": null, "kinetic_energy_and_motion": "O 94%"}, {"frequency_cm-1": 276, "symmetry": "B3u", "allowed_in": "infrared", "gruneisen_parameter": null, "slope_cm-1_per_GPa": null, "kinetic_energy_and_motion": "Ni 73%, O 26%"}, {"frequency_cm-1": 280, "symmetry": "B2g", "allowed_in": "Raman", "gruneisen_parameter": null, "slope_cm-1_per_GPa": null, "kinetic_energy_and_motion": "O 99%"}, {"frequency_cm-1": 288, "symmetry": "B1u", "allowed_in": "infrared", "gruneisen_parameter": null, "slope_cm-1_per_GPa": null, "kinetic_energy_and_motion": "Ni 77%"}, {"frequency_cm-1": 295, "symmetry": "B3u", "allowed_in": "infrared", "gruneisen_parameter": null, "slope_cm-1_per_GPa": null, "kinetic_energy_and_motion": "Ni 51%, O 39%"}, {"frequency_cm-1": 296, "symmetry": "Ag", "allowed_in": "Raman", "gruneisen_parameter": null, "slope_cm-1_per_GPa": null, "kinetic_energy_and_motion": "O 98%"}, {"frequency_cm-1": 298, "symmetry": "Au", "allowed_in": "neither Raman nor infrared", "gruneisen_parameter": null, "slope_cm-1_per_GPa": null, "kinetic_energy_and_motion": "O 87%"}, {"frequency_cm-1": 300, "symmetry": "B1g", "allowed_in": "Raman", "gruneisen_parameter": null, "slope_cm-1_per_GPa": null, "kinetic_energy_and_motion": "O 99%; stretches Ni–O"}, {"frequency_cm-1": 309, "symmetry": "B3g", "allowed_in": "Raman", "gruneisen_parameter": null, "slope_cm-1_per_GPa": null, "kinetic_energy_and_motion": "O 99%; stretches Ni–O"}, {"frequency_cm-1": 315, "symmetry": "Au", "allowed_in": "neither Raman nor infrared", "gruneisen_parameter": null, "slope_cm-1_per_GPa": null, "kinetic_energy_and_motion": "Ni 90%"}, {"frequency_cm-1": 317, "symmetry": "B2u", "allowed_in": "infrared", "gruneisen_parameter": null, "slope_cm-1_per_GPa": null, "kinetic_energy_and_motion": "Ni 93%"}, {"frequency_cm-1": 318, "symmetry": "B1u", "allowed_in": "infrared", "gruneisen_parameter": null, "slope_cm-1_per_GPa": null, "kinetic_energy_and_motion": "O 79%, Ni 19%"}, {"frequency_cm-1": 319, "symmetry": "B1g", "allowed_in": "Raman", "gruneisen_parameter": null, "slope_cm-1_per_GPa": null, "kinetic_energy_and_motion": "O 99%; stretches Ni–O"}, {"frequency_cm-1": 320, "symmetry": "B3g", "allowed_in": "Raman", "gruneisen_parameter": null, "slope_cm-1_per_GPa": null, "kinetic_energy_and_motion": "O 100%; stretches Ni–O"}, {"frequency_cm-1": 328, "symmetry": "B1u", "allowed_in": "infrared", "gruneisen_parameter": null, "slope_cm-1_per_GPa": null, "kinetic_energy_and_motion": "Ni 56%, O 41%"}, {"frequency_cm-1": 329, "symmetry": "B3u", "allowed_in": "infrared", "gruneisen_parameter": null, "slope_cm-1_per_GPa": null, "kinetic_energy_and_motion": "O 74%, Ni 23%"}, {"frequency_cm-1": 339, "symmetry": "B2u", "allowed_in": "infrared", "gruneisen_parameter": null, "slope_cm-1_per_GPa": null, "kinetic_energy_and_motion": "O 66%, Ni 34%"}, {"frequency_cm-1": 348, "symmetry": "Ag", "allowed_in": "Raman", "gruneisen_parameter": null, "slope_cm-1_per_GPa": null, "kinetic_energy_and_motion": "O 99%; stretches Ni–O"}, {"frequency_cm-1": 372, "symmetry": "Ag", "allowed_in": "Raman", "gruneisen_parameter": null, "slope_cm-1_per_GPa": null, "kinetic_energy_and_motion": "O 98%"}, {"frequency_cm-1": 382, "symmetry": "B3u", "allowed_in": "infrared", "gruneisen_parameter": null, "slope_cm-1_per_GPa": null, "kinetic_energy_and_motion": "O 68%, Ni 32%"}, {"frequency_cm-1": 384, "symmetry": "B2g", "allowed_in": "Raman", "gruneisen_parameter": null, "slope_cm-1_per_GPa": null, "kinetic_energy_and_motion": "O 99%"}, {"frequency_cm-1": 390, "symmetry": "B1u", "allowed_in": "infrared", "gruneisen_parameter": null, "slope_cm-1_per_GPa": null, "kinetic_energy_and_motion": "O 53%, Ni 47%"}, {"frequency_cm-1": 413, "symmetry": "B1g", "allowed_in": "Raman", "gruneisen_parameter": null, "slope_cm-1_per_GPa": null, "kinetic_energy_and_motion": "O 97%; stretches Ni–O"}, {"frequency_cm-1": 416, "symmetry": "Au", "allowed_in": "neither Raman nor infrared", "gruneisen_parameter": null, "slope_cm-1_per_GPa": null, "kinetic_energy_and_motion": "O 76%, Ni 23%"}, {"frequency_cm-1": 433, "symmetry": "B2u", "allowed_in": "infrared", "gruneisen_parameter": null, "slope_cm-1_per_GPa": null, "kinetic_energy_and_motion": "O 77%, Ni 22%"}, {"frequency_cm-1": 456, "symmetry": "B1u", "allowed_in": "infrared", "gruneisen_parameter": null, "slope_cm-1_per_GPa": null, "kinetic_energy_and_motion": "O 75%, Ni 24%"}, {"frequency_cm-1": 458, "symmetry": "B3g", "allowed_in": "Raman", "gruneisen_parameter": null, "slope_cm-1_per_GPa": null, "kinetic_energy_and_motion": "O 100%"}, {"frequency_cm-1": 459, "symmetry": "B2g", "allowed_in": "Raman", "gruneisen_parameter": null, "slope_cm-1_per_GPa": null, "kinetic_energy_and_motion": "O 99%"}, {"frequency_cm-1": 461, "symmetry": "B3u", "allowed_in": "infrared", "gruneisen_parameter": null, "slope_cm-1_per_GPa": null, "kinetic_energy_and_motion": "O 83%, Ni 17%"}, {"frequency_cm-1": 468, "symmetry": "Ag", "allowed_in": "Raman", "gruneisen_parameter": null, "slope_cm-1_per_GPa": null, "kinetic_energy_and_motion": "O 100%"}, {"frequency_cm-1": 469, "symmetry": "B1u", "allowed_in": "infrared", "gruneisen_parameter": null, "slope_cm-1_per_GPa": null, "kinetic_energy_and_motion": "O 99%"}, {"frequency_cm-1": 514, "symmetry": "B2g", "allowed_in": "Raman", "gruneisen_parameter": null, "slope_cm-1_per_GPa": null, "kinetic_energy_and_motion": "O 100%"}, {"frequency_cm-1": 516, "symmetry": "B3u", "allowed_in": "infrared", "gruneisen_parameter": null, "slope_cm-1_per_GPa": null, "kinetic_energy_and_motion": "O 82%, Ni 18%"}, {"frequency_cm-1": 532, "symmetry": "B2u", "allowed_in": "infrared", "gruneisen_parameter": null, "slope_cm-1_per_GPa": null, "kinetic_energy_and_motion": "O 88%; stretches Ni–O"}, {"frequency_cm-1": 541, "symmetry": "Au", "allowed_in": "neither Raman nor infrared", "gruneisen_parameter": null, "slope_cm-1_per_GPa": null, "kinetic_energy_and_motion": "O 88%; stretches Ni–O"}, {"frequency_cm-1": 542, "symmetry": "B3u", "allowed_in": "infrared", "gruneisen_parameter": null, "slope_cm-1_per_GPa": null, "kinetic_energy_and_motion": "O 90%; stretches Ni–O"}, {"frequency_cm-1": 560, "symmetry": "B1u", "allowed_in": "infrared", "gruneisen_parameter": null, "slope_cm-1_per_GPa": null, "kinetic_energy_and_motion": "O 92%; stretches Ni–O"}, {"frequency_cm-1": 571, "symmetry": "Au", "allowed_in": "neither Raman nor infrared", "gruneisen_parameter": null, "slope_cm-1_per_GPa": null, "kinetic_energy_and_motion": "O 85%, Ni 15%; stretches Ni–O"}, {"frequency_cm-1": 579, "symmetry": "B2u", "allowed_in": "infrared", "gruneisen_parameter": null, "slope_cm-1_per_GPa": null, "kinetic_energy_and_motion": "O 87%; stretches Ni–O"}], "bulk_modulus_GPa": 178, "percent_change_of_axes_for_1_percent_of_volume": {"a": 0.48, "b": 0.26, "c": 0.26}}, "structure": {"cell": {"a": 5.493, "b": 7.51, "c": 5.261}, "sites": [["Gd", "4c", 0.064, 0.25, 0.4844], ["Ni", "4a", 0, 0, 0], ["O", "4c", 0.4779, 0.25, 0.5901], ["O", "8d", 0.2017, 0.5467, 0.7018]], "relaxed_in": "r²SCAN+U (U = 2.4 eV on Ni)", "starting_structure": "a calculated one from the Materials Project"}, "ground_state": {"method": "r²SCAN+U", "program": "dft", "energy_above_hull_meV_per_atom": 0, "magnetic_order": "ferromagnetic", "kind_of_order_is_decided_in_this_method": false}, "notes_on_the_results": {"notes": ["In frozen waves, with the same functional and other k-points, the mode nearest to the one at 321i cm⁻¹ lies at 257i, so that frequency is doubtful.", "The line at 183 cm⁻¹ moves too unevenly on the two sides to have a single slope. Squeezing and stretching give Grüneisen parameters of 1.00 and −0.88. Any other figure for such a line is the mean of the two sides', and counts as no value.", "If it's really a metal, free electrons largely hide the infrared lines.", "An imaginary frequency means that in r²SCAN+U the crystal would distort along that vibration. Moving the atoms along the vibration at 321i cm⁻¹ would lower the space group to P2_1/c.", "No shift counts as a value, since the structure is unstable as calculated.", "Its harmonic spectrum, by frozen waves, has a mode of 257i cm⁻¹ at Γ, so the crystal may distort at 0 K, and all of this is for the undistorted structure. r²SCAN can invent an imaginary mode in a magnetic metal: in our test it gave a stable ferromagnet (hcp Co) a large one, in two programs.", "The remaining notes are on the crystal's structure and ground state.", "Learned potentials relaxed some other structures of this formula and put them higher, and DFT didn't calculate them, so one may still be lower.", "The magnetic order is undecided, since the lowest states are too close to rank with confidence.", "The crystal comes out as a metal with its U, which suits insulators: a U favours moments, and an order of charges or orbitals that would open a gap can be missed."]}, "run_times": {"this_property": ["r²SCAN+U relaxation in a fixed cell, 8 runs (20 atoms, 420 k-points, spin-polarised): from 32 s (1 step) to 91 s (4 steps) on 16 vCPUs (AMD EPYC), summing to 8.2 min.", "r²SCAN+U finite-difference Γ-point phonons with their ground state, 3 runs (20 atoms, 420 k-points, spin-polarised): 52 to 59 min each on 16 vCPUs (AMD EPYC), summing to 2.7 h.", "Together these used 46 vCPU-hours."]}}